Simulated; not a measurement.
{"formula": "Cu2Fe5(PO4)6", "space_group": "P-1", "property": "refractive index and optical absorption", "method": {"name": "r²SCAN+U by independent particles, moved to HSE06's gap, without excitons, local fields, phonons or spin–orbit coupling", "program": "dft", "known_error": "We have no test on magnets, and in our tests on 54 other crystals with direct gaps over 1.2 eV, it missed the refractive index measured below the gap by 3% on average."}, "notes": ["HSE06 can hold up moments and open a false gap in a compound that is really a metal, as many with one d electron or a mixed valence are.", "The onsets share the error of HSE06's gap. In our tests on 44 magnetic insulators of 3d metals, HSE06 missed the measured gap, mostly an edge of absorption, by 0.7 eV on average, and was usually too wide.", "The remaining notes are on the crystal's structure and ground state.", "r²SCAN+U can choose the wrong magnetic order, or give one to a crystal that really has none."], "caution": "Some of these results are doubtful; see the notes after them.", "values": {"refractive_index_at_long_wavelengths": 1.92, "electronic_permittivity": 3.68, "refractive_index_at_589_nm": 1.92, "refractive_index_at_589_nm_by_polarisation": {"at 40° from c": 1.79, "nearly perpendicular to the ac plane": 1.95, "at 22° from a": 2.01}, "birefringence_at_long_wavelengths": 0.116, "birefringence_at_589_nm": 0.221, "abbe_number": null, "onset_of_direct_absorption_at_1_per_μm_eV": 1.61, "onset_above_band_gap_eV": 0.0, "onset_of_direct_absorption_at_10_per_μm_eV": 1.61, "direct_absorption_at_589_nm_per_μm": 0, "efficiency_of_an_ideal_solar_cell_0.5_μm_thick_by_direct_absorption_percent": 8.5}, "structure": {"cell": {"a": 6.272, "b": 7.966, "c": 9.339, "alpha": 105.63, "beta": 107.71, "gamma": 100.96}, "sites": [["Cu", "2i", 0.2561, 0.8056, 0.2671], ["Fe", "1a", 0, 0, 0], ["Fe", "2i", 0.0488, 0.7219, 0.5253], ["Fe", "2i", 0.3851, 0.4522, 0.1182], ["P", "2i", 0.0936, 0.5926, 0.8315], ["P", "2i", 0.2357, 0.1472, 0.7729], ["P", "2i", 0.4004, 0.2284, 0.3727], ["O", "2i", 0.0215, 0.1926, 0.669], ["O", "2i", 0.0679, 0.5501, 0.654], ["O", "2i", 0.1138, 0.7862, 0.9178], ["O", "2i", 0.1229, 0.5357, 0.1629], ["O", "2i", 0.2081, 0.9471, 0.7076], ["O", "2i", 0.2358, 0.1998, 0.946], ["O", "2i", 0.2482, 0.274, 0.4677], ["O", "2i", 0.2798, 0.0371, 0.2393], ["O", "2i", 0.3104, 0.5363, 0.9144], ["O", "2i", 0.3625, 0.759, 0.5062], ["O", "2i", 0.4394, 0.3637, 0.2871], ["O", "2i", 0.4663, 0.2603, 0.7731]], "relaxed_in": "r²SCAN+U (U = 2.5 eV on Fe)", "starting_structure": "a calculated one from the Materials Project"}, "ground_state": {"method": "r²SCAN+U", "program": "dft", "energy_above_hull_meV_per_atom": 0, "magnetic_order": "antiferromagnetic"}, "notes_on_the_results": {"notes": ["Every transition is moved up by 1.01 eV, which makes the least direct gap 1.61 eV, as in HSE06. That is also its band gap.", "The transition across r²SCAN+U's least direct gap is weak: its Kane energy 2|p|²/m is 0.02 eV, as a mean over polarisations. No transition at that point up to 3.0 eV higher has a mean Kane energy of 1 eV. But absorption is strong just above that gap, so the transition across the least direct gap doesn't describe the edge.", "Some polarisation reaches 1 per μm at 1.61 eV, and each has done so by 2.85 eV. But they don't all reach it at once until 3.16 eV.", "Up to 9 eV, the mean ε₂, smoothed, has peaks of 2.2 at 4.3 eV and 2.2 at 5.1 eV.", "The mean index rises by 0.1742 from 656 to 486 nm, for an Abbe number of 5.3, which doesn't count, since the crystal absorbs at or near those wavelengths.", "Sunlight (AM1.5G) offers 25.3 mA/cm² above the band gap of 1.61 eV, of which a film 500 nm thick on a mirror, with no reflection at its front, absorbs 7.2. With only the radiative loss of a perfect absorber with that gap, a film's efficiency would be 8.5%. That is as uncertain as the absorption near the edge.", "The shift exceeds the gap that it corrects, so the strength of the absorption near the edge is uncertain. Where that absorption is strong, the index is uncertain too, even at long wavelengths. In a magnet one shift for all transitions is crude, and those within an ion's own shell, which colour many such crystals, are missing.", "The remaining notes are on the crystal's structure and ground state.", "The crystal has moments on Cu, which has no U, and in our tests on such compounds the gap in r²SCAN+U was typically a third of HSE06's."]}, "run_times": {"this_property": ["HSE06 single point with band energies (74 atoms, 6 k-points, bands at 3 k-points, spin-polarised): 2.0 min on 32 vCPUs (AMD EPYC).", "r²SCAN+U single point with independent-particle optics (74 atoms, 48 k-points, 240 empty bands, spin-polarised): 64 min on 32 vCPUs (AMD EPYC).", "r²SCAN+U single point with independent-particle optics (74 atoms, 48 k-points, 1 k-point for the optics, 140 empty bands, spin-polarised): 6.5 min on 16 vCPUs (AMD EPYC).", "Together these used 37 vCPU-hours."]}}